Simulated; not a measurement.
{"material": "amorphous Si₃N₄", "defect": "Re in place of Si", "method": "These results are calculated by density functional theory, in the hybrid HSE06 unless a key names another functional. The film is modelled by 6 periodic cells, with no surface, which were chosen from 32 for a low energy, a wide gap and few dangling bonds. First learned NEP potentials quenched them from the melt at about 20 K/ps and a chosen density, with springs against gas molecules, and the learned PET-MAD-S 1.6 annealed those. r²SCAN then aged each by keeping whichever of over 100 local disturbances lowered it, and r²SCAN+rVV10 relaxed it to zero stress. Plain r²SCAN then relaxed its atoms once more. Each site is a random Si atom of a cell. The film only relaxes about the defect, and isn't melted or annealed with it, so an impurity that was there during growth may be bonded otherwise. Our plane-wave PAW DFT code relaxed each charge at fixed volume and spin, first in r²SCAN (500 eV) from distorted starts and from the neighbouring charges' structures, and then in HSE06 (450 eV) from the best of those, at Γ. Spin–orbit coupling and zero-point motion are left out. Charged cells have Kumagai and Oba's correction, and vertical levels that of Gake et al., both in our own code, with the film's dielectric constants from perturbation theory in r²SCAN, at Γ in one to three of its cells.", "known_error": "In our tests, mostly on vacancies, H and main-group guests in oxides and nitrides, a site's thermodynamic level in HSE06 moved by 0.05 eV in VASP at the same structures (root mean square), by 0.2 in a cell four times as large, and by 0.2 with 60% more starts, which moved a mean of six sites by 0.1. Most hardly moved, and a few by 1 eV or more. Those starts moved HSE06's vertical levels by 0.4 eV, and formation energies in both HSE06 and r²SCAN by 0.2, apart from two sites in Si₃N₄. Where we compared them, HSE06's gaps of such cells lay from about 1.5 eV under measured ones (SiO₂ and AlN) to about 1 over (Nb₂O₅), so whether a level near an edge is in a real film's gap isn't settled.", "check_against_measurements": "We found no measured level of an identified defect in an amorphous nitride. In HSE06, eleven vertical levels in amorphous oxides were 0.9 eV from measured absorption, photoemission and detrapping energies (root mean square), which misses our bar of 0.6, though an absorption also has the attraction that these leave out. The error in a change was 1.2 eV, against 2.1 for predicting none. HSE06's thermodynamic levels in two silicate glasses failed against redox potentials in melts: under 80% of pairs were in order, and changes were worse than predicting none. A melt compensates each charge and these cells don't, and the errors follow the defect's charge, by about 1 eV for each unit.", "definitions": "A level is the Fermi level at which two relaxed charges are equal in energy, whatever barrier lies between them. A vertical level keeps the atoms of its first charge, and has no attraction between electron and hole. Each method's edges are its own highest filled and lowest empty levels of the same cell with nothing added. They can be tail states, and they and the film's own traps can lie on the miscoordinated atoms that a fast quench leaves. U is the level at which a charge gains an electron less that at which it loses one. It is given only at sites where every carrier is on or beside the defect, and the spin on the Re changes in both steps with no bond between anions made or broken, so its mean needn't be the difference of the mean levels. A carrier counts as spread if under about half of it lies in a sphere of 15 atoms' volume. So small a cell can't hold a shallow, hydrogen-like state. A state with no unpaired electron is spin-restricted. Each method has its own state of each charge, which is the lowest that it found, except that one with a spread carrier has to be 0.7 eV lower to count, and one with a carrier trapped elsewhere 0.5 eV. Charges that weren't tried can be lower, as the film itself can trap further carriers. A bond is any contact within 0.45 Å of the covalent radii's sum that no third atom bridges at over 80°. Formation energies have the Fermi level at the method's own valence edge, and exchange atoms with hcp Re and Si. They leave out what the glass itself gained, where undoing the defect shows a gain. If the Re held all the change, its formal valence would be the charge plus 4. An atom's spin or share is that in its Voronoi cell.", "charges_tried": ["+3", "+2", "+1", "0", "−1"], "site": "6 of 6", "place_angstrom": [1.17, 6.35, 0.41], "bonds_of_the_Si_that_was_there_in_r2scan": "N at 1.60, N at 1.75, N at 1.79, N at 1.84 Å", "the_host_cells_atoms_by_number_of_bonds_in_r2scan": {"N": {"2": 1, "3": 60, "4": 3}, "Si": {"4": 46, "5": 2}}, "structure_before_relaxing_made_from_the_r2scan_host": {"lattice_angstrom": [[10.866, -0.088, 0.295], [-0.088, 10.494, 0.04], [0.295, 0.04, 10.724]], "positions_angstrom": {"N1": [0.56, 8.47, 8.02], "N2": [6.77, 1.31, 4.65], "N3": [5.46, 4.02, 6.15], "N4": [11.08, 0.32, 6.67], "N5": [6.6, 5.44, 7.87], "N6": [0.58, 2.93, 6.94], "N7": [1.44, 10.17, 0.39], "N8": [7.88, 6.0, 10.3], "N9": [8.5, 2.17, 2.71], "N10": [9.16, 0.1, 4.57], "N11": [7.4, 5.54, 5.11], "N12": [8.8, 4.0, 6.97], "N13": [10.14, 1.67, 0.5], "N14": [2.56, 9.46, 6.2], "N15": [0.53, 8.18, 5.36], "N16": [10.78, 8.97, 2.85], "N17": [2.85, 3.93, 5.92], "N18": [7.27, 5.29, 2.46], "N19": [3.77, 9.6, 8.88], "N20": [6.74, 8.08, 8.52], "N21": [9.9, 2.83, 4.82], "N22": [2.49, 5.02, 10.79], "N23": [3.82, 8.86, 0.98], "N24": [2.73, 0.16, 2.77], "N25": [8.17, 10.1, 2.03], "N26": [4.64, 6.51, 2.17], "N27": [5.17, 9.72, 3.69], "N28": [9.37, 2.07, 8.68], "N29": [5.74, 4.02, 1.01], "N30": [5.74, 1.39, 2.04], "N31": [5.2, 10.49, 7.02], "N32": [3.22, 2.82, 1.86], "N33": [2.08, 2.42, 10.16], "N34": [2.97, 1.57, 7.5], "N35": [4.16, 4.04, 8.75], "N36": [0.48, 3.46, 2.01], "N37": [10.99, 0.88, 2.86], "N38": [0.36, 0.39, 8.91], "N39": [8.87, 3.8, 0.54], "N40": [10.94, 6.4, 10.22], "N41": [3.0, 8.14, 3.52], "N42": [2.31, 6.0, 8.01], "N43": [2.71, 6.46, 5.18], "N44": [4.73, 4.79, 3.91], "N45": [5.19, 7.09, 4.96], "N46": [8.89, 6.88, 6.83], "N47": [2.33, 7.55, 10.11], "N48": [9.02, 7.32, 1.6], "N49": [9.65, 6.61, 4.09], "N50": [7.03, 9.1, 5.88], "N51": [7.68, 1.71, 10.8], "N52": [6.64, 2.66, 8.36], "N53": [9.05, 9.47, 7.54], "N54": [0.88, 6.53, 1.98], "N55": [0.31, 5.39, 5.89], "N56": [9.08, 8.6, 9.98], "N57": [6.46, 8.27, 0.68], "N58": [6.57, 10.36, 9.38], "N59": [4.82, 1.87, 10.21], "N60": [4.96, 6.52, 9.99], "N61": [7.26, 7.85, 3.43], "N62": [4.25, 1.96, 4.33], "N63": [1.7, 2.18, 4.42], "N64": [8.2, 1.24, 6.52], "Si65": [0.89, 9.34, 6.56], "Si66": [2.95, 9.13, 10.43], "Si67": [10.32, 6.74, 5.67], "Si68": [1.88, 3.47, 0.88], "Si69": [6.73, 0.32, 6.06], "Si70": [2.07, 5.41, 6.33], "Si71": [3.76, 9.37, 2.68], "Si72": [5.75, 5.49, 5.22], "Si73": [10.85, 1.45, 8.01], "Si74": [4.27, 3.53, 5.05], "Si75": [6.41, 1.53, 9.67], "Si76": [9.79, 2.87, 1.7], "Si77": [5.62, 3.99, 7.84], "Si78": [3.48, 2.45, 9.13], "Si79": [1.11, 10.22, 2.11], "Si80": [9.62, 10.22, 3.07], "Si81": [3.46, 5.54, 9.41], "Si82": [9.39, 6.96, 10.65], "Si83": [1.24, 7.14, 8.8], "Si84": [5.44, 9.52, 8.44], "Si85": [6.53, 6.42, 9.26], "Si86": [8.01, 6.3, 3.68], "Si87": [8.48, 1.75, 4.43], "Si88": [5.54, 5.07, 2.37], "Si89": [2.92, 1.78, 3.28], "Si90": [7.44, 4.7, 0.83], "Si91": [7.69, 8.43, 1.91], "Si92": [6.12, 8.46, 4.52], "Si93": [4.84, 7.47, 0.77], "Si94": [11.19, 2.34, 3.77], "Si95": [7.95, 5.44, 6.74], "Si96": [9.18, 2.37, 10.31], "Si97": [10.43, 7.3, 2.68], "Si98": [4.79, 2.54, 1.08], "Si99": [10.35, 3.78, 6.24], "Si100": [3.87, 6.66, 3.83], "Si101": [8.17, 2.56, 7.61], "Si102": [7.41, 8.99, 9.97], "Si103": [7.93, 8.29, 7.11], "Si104": [7.45, 1.14, 1.7], "Si105": [10.16, 9.35, 8.9], "Si106": [2.25, 8.09, 5.03], "Si107": [3.48, 10.44, 7.3], "Si108": [5.49, 0.96, 3.66], "Si109": [2.04, 2.47, 6.17], "Si110": [0.99, 1.05, 10.33], "Si111": [9.46, 0.06, 6.2], "Re112": [1.17, 6.35, 0.41]}}, "gap_in_hse06_ev": 3.91, "gap_in_r2scan_ev": 3.02, "levels": [{"charges": "+3/+2", "above_valence_edge_in_hse06_ev": -0.48, "below_conduction_edge_in_hse06_ev": 4.39, "above_valence_edge_in_r2scan_ev": -0.88, "notes_on_hse06": ["Here it lies below the valence edge, so charge +3 is at best metastable."]}, {"charges": "+2/+1", "above_valence_edge_in_hse06_ev": 1.1, "below_conduction_edge_in_hse06_ev": 2.81, "above_valence_edge_in_r2scan_ev": 0.64}, {"charges": "+1/0", "above_valence_edge_in_hse06_ev": 2.57, "below_conduction_edge_in_hse06_ev": 1.34, "above_valence_edge_in_r2scan_ev": 1.89}, {"charges": "0/−1", "above_valence_edge_in_hse06_ev": 1.99, "below_conduction_edge_in_hse06_ev": 1.93, "above_valence_edge_in_r2scan_ev": 1.25}, {"charges": "+1/−1", "above_valence_edge_in_hse06_ev": 2.28, "below_conduction_edge_in_hse06_ev": 1.63, "above_valence_edge_in_r2scan_ev": 1.57}], "vertical_levels": [{"from_charge": "+3", "to_charge": "+2", "above_valence_edge_in_hse06_ev": 0.33, "below_conduction_edge_in_hse06_ev": 3.58}, {"from_charge": "+2", "to_charge": "+3", "above_valence_edge_in_hse06_ev": -1.35, "below_conduction_edge_in_hse06_ev": 5.26, "notes_on_hse06": ["Here it lies within the valence band."]}, {"from_charge": "+2", "to_charge": "+1", "above_valence_edge_in_hse06_ev": 1.73, "below_conduction_edge_in_hse06_ev": 2.19}, {"from_charge": "+1", "to_charge": "+2", "above_valence_edge_in_hse06_ev": 0.51, "below_conduction_edge_in_hse06_ev": 3.4}, {"from_charge": "+1", "to_charge": "0", "above_valence_edge_in_hse06_ev": 3.86, "below_conduction_edge_in_hse06_ev": 0.05}, {"from_charge": "0", "to_charge": "+1", "above_valence_edge_in_hse06_ev": 1.41, "below_conduction_edge_in_hse06_ev": 2.5}, {"from_charge": "0", "to_charge": "−1", "above_valence_edge_in_hse06_ev": 3.99, "below_conduction_edge_in_hse06_ev": -0.07, "notes_on_hse06": ["Here it lies within the conduction band."]}, {"from_charge": "−1", "to_charge": "0", "above_valence_edge_in_hse06_ev": 0.73, "below_conduction_edge_in_hse06_ev": 3.18}], "u_by_charge_in_hse06_ev": {"+2": 1.58, "+1": 1.47, "0": -0.59}, "states_in_hse06": [{"charge": "+3", "unpaired_electrons": 0, "formation_energy_in_r2scan_ev": 3.48, "correction_included_in_hse06_ev": 2.25, "bonds_of_the_added_Re": "N at 1.70, N at 1.86, N at 1.87, N at 1.99, N at 2.30 Å", "other_minima": [{"uncorrected_energy_over_this_in_hse06_ev": 0.5, "unpaired_electrons": 2, "carriers": "some trapped elsewhere in the film"}], "unpaired_electrons_tried_in_either_method": [0, 2], "starts": {"HSE06": 2, "r²SCAN": 24}, "largest_force_ev_per_angstrom": 0.055, "relaxed_positions_of_atoms_that_moved_over_0.15_angstrom": {"N4": [10.93, 0.36, 6.53], "N10": [9.4, 0.29, 4.53], "N16": [10.75, 9.15, 2.81], "N21": [9.9, 2.72, 4.98], "N22": [2.73, 4.97, 10.81], "N36": [0.5, 3.96, 1.34], "N37": [11.06, 1.11, 2.82], "N47": [2.32, 7.39, 10.12], "N50": [7.17, 9.18, 5.84], "N54": [0.83, 6.71, 1.96], "N63": [1.72, 1.86, 4.65], "Si68": [2.01, 3.35, 0.74], "Si76": [9.94, 2.8, 1.72], "Si80": [9.58, 10.43, 2.9], "Si82": [9.25, 7.01, 10.68], "Si94": [10.97, 1.39, 4.62], "Si97": [10.3, 7.52, 2.75], "Si111": [9.26, -0.03, 6.22], "Re112": [0.82, 5.76, 0.55]}}, {"charge": "+2", "unpaired_electrons": 1, "carriers": "on or beside the defect", "lowest_of_the_charges_tried_at_fermi_levels": "below 1.10 eV", "formation_energy_in_r2scan_ev": 2.6, "correction_included_in_hse06_ev": 1.08, "bonds_of_the_added_Re": "N at 1.71, N at 1.91, N at 1.97, N at 2.13, N at 2.15 Å", "atoms_with_most_spin": [{"atom": "Re112", "spin": 0.77}, {"atom": "N40", "spin": 0.1, "from_the_added_atom_angstrom": 2.0, "bonds": "Si at 1.73, Si at 1.80, Re at 1.97 Å"}], "unpaired_electrons_tried_in_either_method": [1], "starts": {"HSE06": 1, "r²SCAN": 18}, "largest_force_ev_per_angstrom": 0.023, "relaxed_positions_of_atoms_that_moved_over_0.15_angstrom": {"N4": [10.93, 0.36, 6.54], "N10": [9.39, 0.3, 4.54], "N16": [10.75, 9.11, 2.81], "N21": [9.91, 2.72, 5.0], "N22": [2.78, 4.95, 10.81], "N36": [0.48, 3.99, 1.36], "N37": [11.08, 1.06, 2.86], "N50": [7.17, 9.17, 5.84], "N54": [0.91, 6.74, 2.09], "N63": [1.72, 1.87, 4.65], "N64": [8.08, 1.17, 6.61], "Si68": [1.97, 3.38, 0.75], "Si80": [9.6, 10.4, 2.91], "Si94": [10.98, 1.39, 4.62], "Si97": [10.31, 7.48, 2.75], "Si111": [9.26, -0.02, 6.23], "Re112": [0.95, 5.92, 0.59]}}, {"charge": "+1", "unpaired_electrons": 0, "carriers": "on or beside the defect", "lowest_of_the_charges_tried_at_fermi_levels": "above 1.10 eV and below 2.28 eV", "formation_energy_in_r2scan_ev": 3.24, "correction_included_in_hse06_ev": 0.31, "bonds_of_the_added_Re": "N at 1.71, N at 1.93, N at 2.06, N at 2.14, N at 2.22 Å", "other_minima": [{"uncorrected_energy_over_this_in_hse06_ev": 0.22, "unpaired_electrons": 0}, {"uncorrected_energy_over_this_in_hse06_ev": 0.49, "unpaired_electrons": 2}], "unpaired_electrons_tried_in_either_method": [0, 2], "starts": {"HSE06": 3, "r²SCAN": 16}, "largest_force_ev_per_angstrom": 0.016, "relaxed_positions_of_atoms_that_moved_over_0.15_angstrom": {"N4": [10.93, 0.37, 6.54], "N10": [9.38, 0.29, 4.55], "N21": [9.9, 2.71, 5.01], "N22": [2.8, 4.92, 10.82], "N36": [0.48, 3.96, 1.43], "N37": [11.08, 1.02, 2.88], "N50": [7.16, 9.17, 5.84], "N54": [0.98, 6.77, 2.15], "N63": [1.72, 1.87, 4.65], "N64": [8.07, 1.16, 6.64], "Si80": [9.6, 10.37, 2.93], "Si94": [10.98, 1.38, 4.63], "Si97": [10.34, 7.44, 2.73], "Si111": [9.25, -0.01, 6.24], "Re112": [1.0, 5.96, 0.65]}}, {"charge": "0", "unpaired_electrons": 1, "carriers": "on or beside the defect", "formation_energy_in_r2scan_ev": 5.13, "bonds_of_the_added_Re": "N at 1.74, N at 1.94, N at 2.04, N at 2.11 Å", "atoms_with_most_spin": [{"atom": "Re112", "spin": 0.6}, {"atom": "N54", "spin": 0.12, "from_the_added_atom_angstrom": 1.7, "bonds": "Si at 1.68, Re at 1.74 Å"}], "other_minima": [{"uncorrected_energy_over_this_in_hse06_ev": 0.32, "unpaired_electrons": 1}, {"uncorrected_energy_over_this_in_hse06_ev": 0.54, "unpaired_electrons": 3}], "unpaired_electrons_tried_in_either_method": [1, 3], "starts": {"HSE06": 3, "r²SCAN": 17}, "largest_force_ev_per_angstrom": 0.022, "relaxed_positions_of_atoms_that_moved_over_0.15_angstrom": {"N22": [2.74, 4.91, 10.84], "N47": [2.39, 7.42, 10.05], "N54": [0.95, 6.65, 2.24], "Re112": [1.02, 6.08, 0.6]}}, {"charge": "−1", "unpaired_electrons": 0, "carriers": "on or beside the defect", "lowest_of_the_charges_tried_at_fermi_levels": "above 2.28 eV", "formation_energy_in_r2scan_ev": 6.38, "correction_included_in_hse06_ev": -0.03, "bonds_of_the_added_Re": "N at 1.67, N at 2.03, N at 2.24, Si at 2.41, N at 2.54, N at 2.65 Å", "unpaired_electrons_tried_in_either_method": [0, 2, 4], "starts": {"HSE06": 1, "r²SCAN": 16}, "largest_force_ev_per_angstrom": 0.036, "relaxed_positions_of_atoms_that_moved_over_0.15_angstrom": {"N1": [0.6, 8.42, 8.17], "N22": [2.61, 4.84, 10.71], "N40": [10.81, 6.28, 10.28], "N47": [2.33, 7.42, 10.34], "N54": [2.25, 6.1, 2.56], "Si83": [1.19, 7.03, 9.07], "Si100": [3.69, 6.59, 3.73], "Re112": [1.25, 6.01, 1.21]}}]}